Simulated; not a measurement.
{"formula": "BaSn2O3", "space_group": "C2", "property": "Bader charges", "method": {"name": "r²SCAN, with Bader's analysis of the density", "program": "our DFT code", "known_error": "In our tests on over 100 crystals, our DFT code's and VASP's mean charges of an element differed by 0.01 e in the median, and by about 0.3 e at most, in perchlorates, where our DFT code's match a calculation with all the electrons."}, "notes": ["A Bader charge is not an oxidation state: in a salt it's usually smaller, and in an alloy it also counts how the atoms share the space.", "Our own script averages the atoms' charges, and gives any maximum of the density on a bond between two like atoms of a non-metal or metalloid to those atoms.", "The values leave out spin–orbit coupling.", "The remaining notes are on the crystal's structure and ground state.", "The gap in r²SCAN is typically 20 to 30% too narrow, by our tests."], "caution": "The crystal's structure or ground state is in some doubt; see the notes after the results.", "values": {"mean_charges_e": {"Ba": 1.59, "Sn": 1.25, "O": -1.36}, "mean_basin_volumes_Å3": {"Ba": 26.3, "Sn": 26.8, "O": 15.9}}, "structure": {"cell": {"a": 10.731, "b": 5.851, "c": 8.148, "beta": 92.01}, "sites": [["Ba", "2a", 0, 0, 0], ["Ba", "2b", 0, -0.0066, 0.5], ["Sn", "4c", 0.1772, 0.5013, 0.7225], ["Sn", "4c", 0.1781, 0.4699, 0.1982], ["O", "4c", 0.1396, 0.8496, 0.7587], ["O", "4c", 0.1401, 0.1289, 0.2627], ["O", "4c", 0.163, 0.3767, 0.9549]], "relaxed_in": "r²SCAN", "starting_structure": "a calculated one from the Open Quantum Materials Database"}, "ground_state": {"method": "r²SCAN", "program": "our DFT code", "energy_above_hull_meV_per_atom": 92, "magnetic_order": "none"}, "notes_on_the_results": {"notes": ["The remaining notes are on the crystal's structure and ground state.", "Another structure of this formula, one from OQMD in space group C2/c, lies 8 meV per atom below the crystal."]}, "run_times": {"this_property": ["Our DFT code, r²SCAN single point with Bader charges (12 atoms, 160 k-points): 32 s on 4 vCPUs (AMD EPYC)."]}}